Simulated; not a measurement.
{"formula": "Ag3Br2Cl3", "space_group": "Cm", "property": "effective masses", "method": {"name": "r²SCAN+rVV10 without spin–orbit coupling or phonons, as the bare bands' conductivity masses, averaged over each edge's carriers at 300 K", "program": "The DFT code and BoltzTraP2 26.3.1"}, "notes": ["A carrier's mass is the harmonic mean over directions.", "The distance to the next band is the least at one k-point, among the states within 0.1 eV of the edge.", "Coordinates of k are in the reciprocal axes of the conventional cell."], "caution": "Some of these results are doubtful; see the notes after them.", "structure": {"cell": {"a": 11.3, "b": 6.051, "c": 12.069, "beta": 91.05}, "sites": [["Ag", "2a", 0, 0, 0], ["Ag", "2a", -0.0019, 0, 0.6176], ["Ag", "2a", 0.0598, 0, 0.3077], ["Ag", "2a", 0.6103, 0, 0.8079], ["Ag", "2a", 0.6584, 0, 0.5007], ["Ag", "2a", 0.6694, 0, 0.1132], ["Br", "2a", 0.1933, 0, 0.1288], ["Br", "2a", 0.4717, 0, 0.6275], ["Br", "2a", 0.477, 0, 0.9842], ["Br", "2a", 0.8758, 0, 0.4328], ["Cl", "2a", 0.0805, 0, 0.8096], ["Cl", "2a", 0.1757, 0, 0.4876], ["Cl", "2a", 0.5859, 0, 0.3061], ["Cl", "2a", 0.7841, 0, 0.935], ["Cl", "2a", 0.7762, 0, 0.6765], ["Cl", "2a", 0.8888, 0, 0.1764]], "relaxed_in": "r²SCAN+rVV10", "starting_structure": "a calculated one from the Alexandria database"}, "values": {"electron_mass_mₑ": 0.93, "electron_masses_by_direction_mₑ": {"along c": 0.45, "along a": 1.1, "along b": 14}, "electron_density_of_states_mass_mₑ": 2.1, "effective_density_of_conduction_states_at_300_K_per_cm3": 7.8e+19, "conduction_bottom_at": "near k = (0.98, 0.01, −0.46)", "distance_to_the_next_conduction_band_eV": 0.03, "hole_mass_mₑ": 1.6, "hole_masses_by_direction_mₑ": {"along b": 0.63, "at 4° from c": 4.3, "at 4° from the normal to the bc plane": 27}, "hole_density_of_states_mass_mₑ": 4.7, "effective_density_of_valence_states_at_300_K_per_cm3": 2.6e+20, "valence_top_at": "near k = (0.04, 0.52, −0.05)", "distance_to_the_next_valence_band_eV": 0.01}, "ground_state": {"method": "r²SCAN+rVV10", "program": "dft", "energy_above_hull_meV_per_atom": 37, "magnetic_order": "none"}, "notes_on_the_results": {"notes": ["HSE06 puts the valence top near k = (0, 0.4, 0.5), so the holes' masses may differ from these.", "The gap of these bands, 0.15 eV, is well under HSE06's with spin–orbit coupling, 0.34, so their edges may be other states than the real ones, or have other shapes.", "The remaining notes are on the crystal's structure and ground state.", "The crystal's relaxation moved far from the starting structure.", "Another structure of this formula, one from Alexandria in space group Cm too but with its atoms arranged differently, lies 9 meV per atom below the crystal.", "In r²SCAN+rVV10, a gap as narrow as this crystal's is often half the real one, or less."], "on_the_method": {"known_error": "These bands' gap is far from HSE06's, which our tests don't cover, and a light band's mass can then be off by a factor of two or more."}}, "run_times": {"this_property": ["r²SCAN+rVV10 single point with band energies, 7 runs (16 atoms, 60 k-points): from 20 s (bands at 42 k-points) to 95 s (bands at 276 k-points) on 16 vCPUs, summing to 6.1 min.", "BoltzTraP2, band interpolation and Boltzmann transport (16 atoms, 7 bands, 807 irreducible k-points): 24 s on 4 vCPUs (AMD EPYC).", "Together these used 99 vCPU-minutes."]}}